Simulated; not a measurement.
{"formula": "BiCu3S3", "space_group": "P2_12_12_1", "property": "point defect", "of": {"defect": "Sn on Bi's site"}, "method": {"name": "r²SCAN supercell at one k-point, searched from several starting structures in PBEsol, corrected for its size, and set against HSE06's band edges", "program": "VASP 6.6.1, with our DFT code for the band edges and the permittivity, and pydefect 0.10.1 for the correction"}, "notes": ["Charges from +1 to −1 were calculated, in a supercell of 56 atoms whose images lie 10.2 Å apart. There, at one mean-value k-point, away from Γ, VASP relaxed eight defect structures with PBEsol, and then, with r²SCAN, the best at each charge that the defect held. A relaxation stops, often at its first step in the second functional, once it is predicted to gain under 4 meV more in the first or 8 meV in the second, and that gain is counted. One that runs out of steps may have up to 50 meV left. The size correction (after Kumagai and Oba) uses a static permittivity of 12.9 to 15.9 by axis.", "Only the nearest neighbours are listed, so longer bonds may be left out.", "The remaining notes are on the crystal's structure and ground state.", "r²SCAN puts Cu's and Ag's filled d levels too high, so such a compound's gap is typically 0.6 to 1.1 eV too narrow, and can close.", "With spin–orbit coupling a gap in r²SCAN is usually too narrow, so it needn't be nearer the real one than the gap without."], "caution": "The crystal's structure or ground state is in some doubt; see the notes after the results.", "structure": {"cell": {"a": 6.659, "b": 7.73, "c": 10.46}, "sites": [["Bi", "4a", 0.1232, 0.1961, 0.263], ["Cu", "4a", 0.0256, 0.5599, 0.5417], ["Cu", "4a", 0.0645, 0.1734, 0.5962], ["Cu", "4a", 0.1282, 0.3637, 0.9145], ["S", "4a", 0.0932, 0.8088, 0.4271], ["S", "4a", 0.1019, 0.8271, 0.0585], ["S", "4a", 0.118, 0.5514, 0.7491]], "relaxed_in": "r²SCAN", "starting_structure": "a measured one from the Crystallography Open Database"}, "values": {"host_band_gap_eV": 1.71, "stable_charges": [0, -1], "transition_levels": [{"charges": "0/-1", "above_valence_band_eV": 0.07, "below_conduction_band_eV": 1.64, "kind": "shallow acceptor"}], "formation_energy_with_fermi_level_at_valence_band_top_eV": {"0": 1.42, "-1": 1.49}, "formation_energy_with_fermi_level_in_mid_gap_eV": 0.63, "growth_for_these_energies": {"favours_the_defect": "most", "chemical_potentials_from_elements_at_0_K_eV": {"Sn": -0.81, "Bi": -0.11}, "in_equilibrium_with": ["the phases into which the crystal would decompose, in its place", "elemental Cu", "solid Cu₃S₂ (structure by analogy)", "solid BiCuS₂ from the Materials Project", "solid Cu₃SnS₄ from Alexandria"]}}, "ground_state": {"method": "r²SCAN", "program": "our DFT code", "energy_above_hull_meV_per_atom": 12, "magnetic_order": "none"}, "notes_on_the_results": {"notes": ["Aligned by the mean electrostatic potential, HSE06's valence-band top lies 0.70 eV below r²SCAN's, and its conduction-band bottom level with r²SCAN's, whose gap is 1.00 eV with the supercell's settings. These values leave out spin–orbit coupling, which narrows the ground state's gap by 0.38 eV. Unless it is said below, a deep level stays put while those edges move, so its depth changes by that edge's shift.", "The level (0/−1) is shallow: no deeper state of its hole was found by a search that began in PBEsol, and a hydrogen-like model with a calculated band mass of 1 free-electron masses binds it by roughly 0.072 eV.", "At a charge of −1, it has 3 S at 2.62 Å, where Bi had 3 S at 2.60 Å.", "These energies put the crystal 12 meV per atom above its competing phases of other formulas, which is within the functional's error, so it is taken as level with them, which narrows the chemical potentials' range or fixes them.", "With the Fermi level less than 0.22 eV below the conduction-band bottom its energy is below zero, so it would form until it had pushed the Fermi level back.", "The remaining notes are on the crystal's structure and ground state.", "The ground state's band edges weren't searched for again with spin–orbit coupling, so its gap with that may be too wide."], "on_the_method": {"known_error": "Twenty donors' levels were 0.15 eV from measured ones on average, but the seven deeper than 0.1 eV were 0.4 off and the worst 1.4; formation energies were 0.5 eV off for Schottky and Frenkel pairs, nearly all in halides, and a like calculation of neutral oxygen vacancies was 0.8 eV off."}}, "run_times": {"this_property": ["Our DFT code, r²SCAN single point (28 atoms, 24 k-points): 42 s on 4 vCPUs (AMD EPYC).", "Our DFT code, HSE06 single point with band energies (28 atoms, 36 k-points, bands at 4 k-points): 11 min on 32 vCPUs (Intel Xeon).", "Our DFT code, r²SCAN single point with band energies (28 atoms, 54 k-points, bands at 4 k-points): 18 s on 16 vCPUs (Intel Xeon).", "Our DFT code, r²SCAN DFPT Γ-point phonons, permittivity and Born charges with their ground state (28 atoms, 54 k-points, further k-points of its own for the field's response): 6.0 min on 16 vCPUs (AMD EPYC).", "pydefect, finite-size charge corrections, 7 runs: 2 to 3 s each on 4 vCPUs (AMD EPYC), summing to 15 s.", "Its runs, timed or not, include those on the perfect crystal, and any on an element, but not those behind its hull of competing phases."]}}